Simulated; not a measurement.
{"material": "Se in Cu", "family": "solutes and stacking faults in copper", "design": {"metal": "Cu", "solute": "Se"}, "subject": "A solute's effect on the intrinsic stacking fault of an fcc metal", "method": "The DFT code: r²SCAN with PAW at 420 eV and Gaussian smearing of 0.2 eV, extrapolated to none. Periodic stacks of six close-packed layers of four atoms, with and without an intrinsic fault, have their atoms relaxed in a fixed cell, on a mesh of 15×15×5 k-points, or 17×17×6 in Cu. A solute's volume comes from the stress in a cube of 108 atoms, which the learned potential PET-OMat relaxes first. It has 6×6×6 k-points, or 3×3×3 where a solute off centre leaves too little symmetry, which moved three solutes' volumes by 0.3 to 0.8 Å³. Solutes from Ti to Co, Nb to Ru and Ta to Os are given a starting spin. If PET-OMat finds that a rattle lowers any stack with the solute, all four start from its rattled minima. Those stacks, and the ones with spin in Ag or Au, have 11×11×4 k-points, or 13×13×5 in Cu. Those with Fe or Co have 9×9×3, which moved their unrelaxed slopes by under 0.2 mJ/m². They are also relaxed from four random fillings of that atom's d shell, and the lowest state counts.", "check_against_measurements": {"summary": "Six pure metals' faults were compared with the medians of electron microscopy's values (among them Cockayne 1971, Stobbs 1971, Jenkins 1972, Carter 1977, Mills 1989 and Balk 2001), and the ratio between two of them was about 30% off. Five solutes' slopes were 1.6 mJ/m² off for each at.%, against 2.7 for predicting no change: Sn in Ag (Ruff 1967), and in Cu, where ours were all steeper, Al (Carter 1977 and others), Mn (Phil. Mag. A 56, 161, 1987), Zn (Howie 1961) and Ge (J. Phys. Soc. Japan 18 Suppl. II, 118, 1963), the last two being single alloys of 8 to 10 at.% that we set against other studies' pure Cu. A sixth, Mg in Al (Kritzinger 1967), whose measured change is within its own error, was missed by 36. Those slopes took the pure metal as the zero. After tests in thicker stacks the third layer replaced it, and the same five are then 0.95 mJ/m² off, which is no fresh test. Differences between solutes were tested only within Cu, while nothing checks a solute in Au or the added volume.", "properties": {"slope of the stacking-fault energy": {"bar": "missed, with an error of 1.6 mJ/m² on five solutes in Cu and Ag, which is just at the bar and beats the 2.7 of predicting no change, though counting an imprecise measurement in Al would make both about 15, and the slope's zero has since been changed", "least_change_taken_as_resolved": "2.4 mJ/m² per at.%"}}}, "limits": "All is at 0 K. The solute takes the place of a metal atom and lies at random, so it doesn't gather at the fault, and whether it would dissolve or precipitate isn't tested. Each solute has six images of itself two bond lengths away in its layer, with their spins parallel. The third layer is the slope's zero, which leaves out whatever the solute does from afar, as by swelling the lattice. For six solutes in Cu, five of them picked since their third layer lay far from the pure metal's value, stacks of twelve layers gave slopes within 1.0 mJ/m² of these with their own farthest layer as the zero, and within 2.6 with the pure metal as the zero. All four slopes that were checked in Cu were 0.4 to 1.2 mJ/m² too negative, so the sign of a slope smaller than that is unsure. Lower states are sought only in the stacks with Fe or Co, from four other starts, which may miss one. Any other cell with spin starts from one state.", "values": [{"property": "volume that one dissolved atom adds", "value": 7.649, "unit": "Å³"}, {"property": "stacking-fault energy of the pure metal", "value": 51.074, "unit": "mJ/m²"}, {"property": "slope of the stacking-fault energy", "value": -9.558, "unit": "mJ/m² per at.%"}], "report": "Cu is fcc here, with a = 3.577 Å and a bulk modulus of 163 GPa.\nIn the grain, Se (in place of one Cu, 12 neighbours at 2.59 Å and the next at 3.60) changes the volume by +7.65 Å³, or +67% of one Cu atom's. The learned potential PET-OMat relaxed that cell, and r²SCAN's forces on it were too small to ask for a further step.\nAt 0 K, the intrinsic stacking fault of pure Cu costs 51.1 mJ/m². With Se as a quarter of the first, second or third layer from the fault, it costs -25.7, 24.9 or 59.4. In so thin a stack the solute's images can shift all three alike, so the third is taken as the zero. A random solution has the first two's differences from it on both sides of the fault, so each at.% changes the fault's energy by -9.56 mJ/m².", "cells": [{"cell": "clean grain", "dft_version": "0.2.0", "k_mesh": [6, 6, 6], "energy_eV": -716173.368090774, "stress_GPa": [[-0.0239, 0.0, -0.0], [0.0, -0.0239, -0.0], [-0.0, -0.0, -0.0239]], "total_site_moment_bohr_magnetons": 0.0, "start_made_by": "the ideal lattice", "start_angstrom": {"symbols": ["Cu", "Cu", "Cu", "Cu", "Cu", "Cu", "Cu", "Cu", "Cu", "Cu", "Cu", "Cu", "Cu", "Cu", "Cu", "Cu", "Cu", "Cu", "Cu", "Cu", "Cu", "Cu", "Cu", "Cu", "Cu", "Cu", "Cu", "Cu", "Cu", "Cu", "Cu", "Cu", "Cu", "Cu", "Cu", "Cu", "Cu", "Cu", "Cu", "Cu", "Cu", "Cu", "Cu", "Cu", "Cu", "Cu", "Cu", "Cu", "Cu", "Cu", "Cu", "Cu", "Cu", "Cu", "Cu", "Cu", "Cu", "Cu", "Cu", "Cu", "Cu", "Cu", "Cu", "Cu", "Cu", "Cu", "Cu", "Cu", "Cu", "Cu", "Cu", "Cu", "Cu", "Cu", "Cu", "Cu", "Cu", "Cu", "Cu", "Cu", "Cu", "Cu", "Cu", "Cu", "Cu", "Cu", "Cu", "Cu", "Cu", "Cu", "Cu", "Cu", "Cu", "Cu", "Cu", "Cu", "Cu", "Cu", "Cu", "Cu", "Cu", "Cu", "Cu", "Cu", "Cu", "Cu", "Cu", "Cu"], "cell": [[10.7304, 0.0, 0.0], [0.0, 10.7304, 0.0], [0.0, 0.0, 10.7304]], "positions": [[0.0, 0.0, 0.0], [0.0, 1.7884, 1.7884], [1.7884, 0.0, 1.7884], [1.7884, 1.7884, 0.0], [0.0, 0.0, 3.5768], [0.0, 1.7884, 5.3652], [1.7884, 0.0, 5.3652], [1.7884, 1.7884, 3.5768], [0.0, 0.0, 7.1536], [0.0, 1.7884, 8.942], [1.7884, 0.0, 8.942], [1.7884, 1.7884, 7.1536], [0.0, 3.5768, 0.0], [0.0, 5.3652, 1.7884], [1.7884, 3.5768, 1.7884], [1.7884, 5.3652, 0.0], [0.0, 3.5768, 3.5768], [0.0, 5.3652, 5.3652], [1.7884, 3.5768, 5.3652], [1.7884, 5.3652, 3.5768], [0.0, 3.5768, 7.1536], [0.0, 5.3652, 8.942], [1.7884, 3.5768, 8.942], [1.7884, 5.3652, 7.1536], [0.0, 7.1536, 0.0], [0.0, 8.942, 1.7884], [1.7884, 7.1536, 1.7884], [1.7884, 8.942, 0.0], [0.0, 7.1536, 3.5768], [0.0, 8.942, 5.3652], [1.7884, 7.1536, 5.3652], [1.7884, 8.942, 3.5768], [0.0, 7.1536, 7.1536], [0.0, 8.942, 8.942], [1.7884, 7.1536, 8.942], [1.7884, 8.942, 7.1536], [3.5768, 0.0, 0.0], [3.5768, 1.7884, 1.7884], [5.3652, 0.0, 1.7884], [5.3652, 1.7884, 0.0], [3.5768, 0.0, 3.5768], [3.5768, 1.7884, 5.3652], [5.3652, 0.0, 5.3652], [5.3652, 1.7884, 3.5768], [3.5768, 0.0, 7.1536], [3.5768, 1.7884, 8.942], [5.3652, 0.0, 8.942], [5.3652, 1.7884, 7.1536], [3.5768, 3.5768, 0.0], [3.5768, 5.3652, 1.7884], [5.3652, 3.5768, 1.7884], [5.3652, 5.3652, 0.0], [3.5768, 3.5768, 3.5768], [3.5768, 5.3652, 5.3652], [5.3652, 3.5768, 5.3652], [5.3652, 5.3652, 3.5768], [3.5768, 3.5768, 7.1536], [3.5768, 5.3652, 8.942], [5.3652, 3.5768, 8.942], [5.3652, 5.3652, 7.1536], [3.5768, 7.1536, 0.0], [3.5768, 8.942, 1.7884], [5.3652, 7.1536, 1.7884], [5.3652, 8.942, 0.0], [3.5768, 7.1536, 3.5768], [3.5768, 8.942, 5.3652], [5.3652, 7.1536, 5.3652], [5.3652, 8.942, 3.5768], [3.5768, 7.1536, 7.1536], [3.5768, 8.942, 8.942], [5.3652, 7.1536, 8.942], [5.3652, 8.942, 7.1536], [7.1536, 0.0, 0.0], [7.1536, 1.7884, 1.7884], [8.942, 0.0, 1.7884], [8.942, 1.7884, 0.0], [7.1536, 0.0, 3.5768], [7.1536, 1.7884, 5.3652], [8.942, 0.0, 5.3652], [8.942, 1.7884, 3.5768], [7.1536, 0.0, 7.1536], [7.1536, 1.7884, 8.942], [8.942, 0.0, 8.942], [8.942, 1.7884, 7.1536], [7.1536, 3.5768, 0.0], [7.1536, 5.3652, 1.7884], [8.942, 3.5768, 1.7884], [8.942, 5.3652, 0.0], [7.1536, 3.5768, 3.5768], [7.1536, 5.3652, 5.3652], [8.942, 3.5768, 5.3652], [8.942, 5.3652, 3.5768], [7.1536, 3.5768, 7.1536], [7.1536, 5.3652, 8.942], [8.942, 3.5768, 8.942], [8.942, 5.3652, 7.1536], [7.1536, 7.1536, 0.0], [7.1536, 8.942, 1.7884], [8.942, 7.1536, 1.7884], [8.942, 8.942, 0.0], [7.1536, 7.1536, 3.5768], [7.1536, 8.942, 5.3652], [8.942, 7.1536, 5.3652], [8.942, 8.942, 3.5768], [7.1536, 7.1536, 7.1536], [7.1536, 8.942, 8.942], [8.942, 7.1536, 8.942], [8.942, 8.942, 7.1536]]}, "relaxed_by_dft_angstrom": {"symbols": ["Cu", "Cu", "Cu", "Cu", "Cu", "Cu", "Cu", "Cu", "Cu", "Cu", "Cu", "Cu", "Cu", "Cu", "Cu", "Cu", "Cu", "Cu", "Cu", "Cu", "Cu", "Cu", "Cu", "Cu", "Cu", "Cu", "Cu", "Cu", "Cu", "Cu", "Cu", "Cu", "Cu", "Cu", "Cu", "Cu", "Cu", "Cu", "Cu", "Cu", "Cu", "Cu", "Cu", "Cu", "Cu", "Cu", "Cu", "Cu", "Cu", "Cu", "Cu", "Cu", "Cu", "Cu", "Cu", "Cu", "Cu", "Cu", "Cu", "Cu", "Cu", "Cu", "Cu", "Cu", "Cu", "Cu", "Cu", "Cu", "Cu", "Cu", "Cu", "Cu", "Cu", "Cu", "Cu", "Cu", "Cu", "Cu", "Cu", "Cu", "Cu", "Cu", "Cu", "Cu", "Cu", "Cu", "Cu", "Cu", "Cu", "Cu", "Cu", "Cu", "Cu", "Cu", "Cu", "Cu", "Cu", "Cu", "Cu", "Cu", "Cu", "Cu", "Cu", "Cu", "Cu", "Cu", "Cu", "Cu"], "cell": [[10.7304, 0.0, 0.0], [0.0, 10.7304, 0.0], [0.0, 0.0, 10.7304]], "positions": [[-0.0, -0.0, -0.0], [-0.0, 1.7884, 1.7884], [1.7884, -0.0, 1.7884], [1.7884, 1.7884, -0.0], [-0.0, -0.0, 3.5768], [-0.0, 1.7884, 5.3652], [1.7884, -0.0, 5.3652], [1.7884, 1.7884, 3.5768], [-0.0, -0.0, 7.1536], [-0.0, 1.7884, 8.942], [1.7884, -0.0, 8.942], [1.7884, 1.7884, 7.1536], [-0.0, 3.5768, -0.0], [-0.0, 5.3652, 1.7884], [1.7884, 3.5768, 1.7884], [1.7884, 5.3652, -0.0], [-0.0, 3.5768, 3.5768], [-0.0, 5.3652, 5.3652], [1.7884, 3.5768, 5.3652], [1.7884, 5.3652, 3.5768], [-0.0, 3.5768, 7.1536], [-0.0, 5.3652, 8.942], [1.7884, 3.5768, 8.942], [1.7884, 5.3652, 7.1536], [-0.0, 7.1536, -0.0], [-0.0, 8.942, 1.7884], [1.7884, 7.1536, 1.7884], [1.7884, 8.942, -0.0], [-0.0, 7.1536, 3.5768], [-0.0, 8.942, 5.3652], [1.7884, 7.1536, 5.3652], [1.7884, 8.942, 3.5768], [-0.0, 7.1536, 7.1536], [-0.0, 8.942, 8.942], [1.7884, 7.1536, 8.942], [1.7884, 8.942, 7.1536], [3.5768, -0.0, -0.0], [3.5768, 1.7884, 1.7884], [5.3652, -0.0, 1.7884], [5.3652, 1.7884, -0.0], [3.5768, -0.0, 3.5768], [3.5768, 1.7884, 5.3652], [5.3652, -0.0, 5.3652], [5.3652, 1.7884, 3.5768], [3.5768, -0.0, 7.1536], [3.5768, 1.7884, 8.942], [5.3652, -0.0, 8.942], [5.3652, 1.7884, 7.1536], [3.5768, 3.5768, -0.0], [3.5768, 5.3652, 1.7884], [5.3652, 3.5768, 1.7884], [5.3652, 5.3652, -0.0], [3.5768, 3.5768, 3.5768], [3.5768, 5.3652, 5.3652], [5.3652, 3.5768, 5.3652], [5.3652, 5.3652, 3.5768], [3.5768, 3.5768, 7.1536], [3.5768, 5.3652, 8.942], [5.3652, 3.5768, 8.942], [5.3652, 5.3652, 7.1536], [3.5768, 7.1536, -0.0], [3.5768, 8.942, 1.7884], [5.3652, 7.1536, 1.7884], [5.3652, 8.942, -0.0], [3.5768, 7.1536, 3.5768], [3.5768, 8.942, 5.3652], [5.3652, 7.1536, 5.3652], [5.3652, 8.942, 3.5768], [3.5768, 7.1536, 7.1536], [3.5768, 8.942, 8.942], [5.3652, 7.1536, 8.942], [5.3652, 8.942, 7.1536], [7.1536, -0.0, -0.0], [7.1536, 1.7884, 1.7884], [8.942, -0.0, 1.7884], [8.942, 1.7884, -0.0], [7.1536, -0.0, 3.5768], [7.1536, 1.7884, 5.3652], [8.942, -0.0, 5.3652], [8.942, 1.7884, 3.5768], [7.1536, -0.0, 7.1536], [7.1536, 1.7884, 8.942], [8.942, -0.0, 8.942], [8.942, 1.7884, 7.1536], [7.1536, 3.5768, -0.0], [7.1536, 5.3652, 1.7884], [8.942, 3.5768, 1.7884], [8.942, 5.3652, -0.0], [7.1536, 3.5768, 3.5768], [7.1536, 5.3652, 5.3652], [8.942, 3.5768, 5.3652], [8.942, 5.3652, 3.5768], [7.1536, 3.5768, 7.1536], [7.1536, 5.3652, 8.942], [8.942, 3.5768, 8.942], [8.942, 5.3652, 7.1536], [7.1536, 7.1536, -0.0], [7.1536, 8.942, 1.7884], [8.942, 7.1536, 1.7884], [8.942, 8.942, -0.0], [7.1536, 7.1536, 3.5768], [7.1536, 8.942, 5.3652], [8.942, 7.1536, 5.3652], [8.942, 8.942, 3.5768], [7.1536, 7.1536, 7.1536], [7.1536, 8.942, 8.942], [8.942, 7.1536, 8.942], [8.942, 8.942, 7.1536]]}}, {"cell": "grain with one Se", "site": "in place of one Cu, 12 neighbours at 2.59 Å and the next at 3.60", "energy_from_the_grain_eV": 0.0, "k_mesh": [6, 6, 6], "energy_eV": -715019.4736971918, "stress_GPa": [[-1.0342, 0.0, 0.0], [0.0, -1.0342, 0.0], [0.0, 0.0, -1.0342]], "total_site_moment_bohr_magnetons": 0.0, "start_made_by": "relaxation in the learned potential PET-OMat", "start_angstrom": {"symbols": ["Se", "Cu", "Cu", "Cu", "Cu", "Cu", "Cu", "Cu", "Cu", "Cu", "Cu", "Cu", "Cu", "Cu", "Cu", "Cu", "Cu", "Cu", "Cu", "Cu", "Cu", "Cu", "Cu", "Cu", "Cu", "Cu", "Cu", "Cu", "Cu", "Cu", "Cu", "Cu", "Cu", "Cu", "Cu", "Cu", "Cu", "Cu", "Cu", "Cu", "Cu", "Cu", "Cu", "Cu", "Cu", "Cu", "Cu", "Cu", "Cu", "Cu", "Cu", "Cu", "Cu", "Cu", "Cu", "Cu", "Cu", "Cu", "Cu", "Cu", "Cu", "Cu", "Cu", "Cu", "Cu", "Cu", "Cu", "Cu", "Cu", "Cu", "Cu", "Cu", "Cu", "Cu", "Cu", "Cu", "Cu", "Cu", "Cu", "Cu", "Cu", "Cu", "Cu", "Cu", "Cu", "Cu", "Cu", "Cu", "Cu", "Cu", "Cu", "Cu", "Cu", "Cu", "Cu", "Cu", "Cu", "Cu", "Cu", "Cu", "Cu", "Cu", "Cu", "Cu", "Cu", "Cu", "Cu", "Cu"], "cell": [[10.7304, 0.0, 0.0], [0.0, 10.7304, 0.0], [0.0, 0.0, 10.7304]], "positions": [[0.001141, 0.002503, 0.005775], [0.001141, 1.834564, 1.837836], [1.833202, 0.002503, 1.837836], [1.833202, 1.834564, 0.005775], [0.001141, 0.002503, 3.60949], [0.001141, 1.79939, 5.370975], [1.798029, 0.002503, 5.370975], [1.7965, 1.797862, 3.59295], [0.001141, 0.002503, 7.132461], [0.001141, 1.834564, 8.904114], [1.833202, 0.002503, 8.904114], [1.7965, 1.797862, 7.149], [0.001141, 3.606218, 0.005775], [0.001141, 5.367703, 1.802662], [1.7965, 3.589678, 1.801134], [1.798029, 5.367703, 0.005775], [0.001141, 3.589805, 3.593077], [0.001141, 5.367703, 5.370975], [1.794421, 3.583949, 5.370975], [1.794421, 5.367703, 3.587221], [0.001141, 3.589805, 7.148873], [0.001141, 5.367703, 8.939288], [1.7965, 3.589678, 8.940816], [1.794421, 5.367703, 7.154729], [0.001141, 7.129189, 0.005775], [0.001141, 8.900842, 1.837836], [1.7965, 7.145728, 1.801134], [1.833202, 8.900842, 0.005775], [0.001141, 7.145601, 3.593077], [0.001141, 8.936016, 5.370975], [1.794421, 7.151457, 5.370975], [1.7965, 8.937544, 3.59295], [0.001141, 7.145601, 7.148873], [0.001141, 8.900842, 8.904114], [1.7965, 7.145728, 8.940816], [1.7965, 8.937544, 7.149], [3.604856, 0.002503, 0.005775], [3.588316, 1.797862, 1.801134], [5.366341, 0.002503, 1.802662], [5.366341, 1.79939, 0.005775], [3.588444, 0.002503, 3.593077], [3.582588, 1.795783, 5.370975], [5.366341, 0.002503, 5.370975], [5.366341, 1.795783, 3.587221], [3.588444, 0.002503, 7.148873], [3.588316, 1.797862, 8.940816], [5.366341, 0.002503, 8.939288], [5.366341, 1.795783, 7.154729], [3.588444, 3.589805, 0.005775], [3.582588, 5.367703, 1.799055], [5.366341, 3.583949, 1.799055], [5.366341, 5.367703, 0.005775], [3.58241, 3.583771, 3.587043], [3.581344, 5.367703, 5.370975], [5.366341, 3.582706, 5.370975], [5.366341, 5.367703, 3.585978], [3.58241, 3.583771, 7.154907], [3.582588, 5.367703, 8.942896], [5.366341, 3.583949, 8.942896], [5.366341, 5.367703, 7.155972], [3.588444, 7.145601, 0.005775], [3.588316, 8.937544, 1.801134], [5.366341, 7.151457, 1.799055], [5.366341, 8.936016, 0.005775], [3.58241, 7.151635, 3.587043], [3.582588, 8.939624, 5.370975], [5.366341, 7.1527, 5.370975], [5.366341, 8.939624, 3.587221], [3.58241, 7.151635, 7.154907], [3.588316, 8.937544, 8.940816], [5.366341, 7.151457, 8.942896], [5.366341, 8.939624, 7.154729], [7.127827, 0.002503, 0.005775], [7.144367, 1.797862, 1.801134], [8.89948, 0.002503, 1.837836], [8.89948, 1.834564, 0.005775], [7.144239, 0.002503, 3.593077], [7.150095, 1.795783, 5.370975], [8.934654, 0.002503, 5.370975], [8.936182, 1.797862, 3.59295], [7.144239, 0.002503, 7.148873], [7.144367, 1.797862, 8.940816], [8.89948, 0.002503, 8.904114], [8.936182, 1.797862, 7.149], [7.144239, 3.589805, 0.005775], [7.150095, 5.367703, 1.799055], [8.936182, 3.589678, 1.801134], [8.934654, 5.367703, 0.005775], [7.150273, 3.583771, 3.587043], [7.151339, 5.367703, 5.370975], [8.938262, 3.583949, 5.370975], [8.938262, 5.367703, 3.587221], [7.150273, 3.583771, 7.154907], [7.150095, 5.367703, 8.942896], [8.936182, 3.589678, 8.940816], [8.938262, 5.367703, 7.154729], [7.144239, 7.145601, 0.005775], [7.144367, 8.937544, 1.801134], [8.936182, 7.145728, 1.801134], [8.89948, 8.900842, 0.005775], [7.150273, 7.151635, 3.587043], [7.150095, 8.939624, 5.370975], [8.938262, 7.151457, 5.370975], [8.936182, 8.937544, 3.59295], [7.150273, 7.151635, 7.154907], [7.144367, 8.937544, 8.940816], [8.936182, 7.145728, 8.940816], [8.936182, 8.937544, 7.149]]}, "relaxed_by_dft_angstrom": {"symbols": ["Se", "Cu", "Cu", "Cu", "Cu", "Cu", "Cu", "Cu", "Cu", "Cu", "Cu", "Cu", "Cu", "Cu", "Cu", "Cu", "Cu", "Cu", "Cu", "Cu", "Cu", "Cu", "Cu", "Cu", "Cu", "Cu", "Cu", "Cu", "Cu", "Cu", "Cu", "Cu", "Cu", "Cu", "Cu", "Cu", "Cu", "Cu", "Cu", "Cu", "Cu", "Cu", "Cu", "Cu", "Cu", "Cu", "Cu", "Cu", "Cu", "Cu", "Cu", "Cu", "Cu", "Cu", "Cu", "Cu", "Cu", "Cu", "Cu", "Cu", "Cu", "Cu", "Cu", "Cu", "Cu", "Cu", "Cu", "Cu", "Cu", "Cu", "Cu", "Cu", "Cu", "Cu", "Cu", "Cu", "Cu", "Cu", "Cu", "Cu", "Cu", "Cu", "Cu", "Cu", "Cu", "Cu", "Cu", "Cu", "Cu", "Cu", "Cu", "Cu", "Cu", "Cu", "Cu", "Cu", "Cu", "Cu", "Cu", "Cu", "Cu", "Cu", "Cu", "Cu", "Cu", "Cu", "Cu", "Cu"], "cell": [[10.7304, 0.0, 0.0], [0.0, 10.7304, 0.0], [0.0, 0.0, 10.7304]], "positions": [[0.001141, 0.002503, 0.005775], [0.001141, 1.834564, 1.837836], [1.833202, 0.002503, 1.837836], [1.833202, 1.834564, 0.005775], [0.001141, 0.002503, 3.60949], [0.001141, 1.79939, 5.370975], [1.798028, 0.002503, 5.370975], [1.7965, 1.797862, 3.59295], [0.001141, 0.002503, 7.132461], [0.001141, 1.834564, 8.904114], [1.833202, 0.002503, 8.904114], [1.7965, 1.797862, 7.149], [0.001141, 3.606218, 0.005775], [0.001141, 5.367703, 1.802662], [1.7965, 3.589678, 1.801134], [1.798028, 5.367703, 0.005775], [0.001141, 3.589805, 3.593077], [0.001141, 5.367703, 5.370975], [1.794421, 3.583949, 5.370975], [1.794421, 5.367703, 3.587221], [0.001141, 3.589805, 7.148873], [0.001141, 5.367703, 8.939288], [1.7965, 3.589678, 8.940816], [1.794421, 5.367703, 7.154729], [0.001141, 7.129189, 0.005775], [0.001141, 8.900842, 1.837836], [1.7965, 7.145728, 1.801134], [1.833202, 8.900842, 0.005775], [0.001141, 7.145601, 3.593077], [0.001141, 8.936016, 5.370975], [1.794421, 7.151457, 5.370975], [1.7965, 8.937544, 3.59295], [0.001141, 7.145601, 7.148873], [0.001141, 8.900842, 8.904114], [1.7965, 7.145728, 8.940816], [1.7965, 8.937544, 7.149], [3.604856, 0.002503, 0.005775], [3.588316, 1.797862, 1.801134], [5.366341, 0.002503, 1.802662], [5.366341, 1.79939, 0.005775], [3.588443, 0.002503, 3.593077], [3.582587, 1.795783, 5.370975], [5.366341, 0.002503, 5.370975], [5.366341, 1.795783, 3.587221], [3.588443, 0.002503, 7.148873], [3.588316, 1.797862, 8.940816], [5.366341, 0.002503, 8.939288], [5.366341, 1.795783, 7.154729], [3.588443, 3.589805, 0.005775], [3.582587, 5.367703, 1.799055], [5.366341, 3.583949, 1.799055], [5.366341, 5.367703, 0.005775], [3.582409, 3.583771, 3.587043], [3.581344, 5.367703, 5.370975], [5.366341, 3.582706, 5.370975], [5.366341, 5.367703, 3.585978], [3.582409, 3.583771, 7.154907], [3.582587, 5.367703, 8.942896], [5.366341, 3.583949, 8.942896], [5.366341, 5.367703, 7.155972], [3.588443, 7.145601, 0.005775], [3.588316, 8.937544, 1.801134], [5.366341, 7.151457, 1.799055], [5.366341, 8.936016, 0.005775], [3.582409, 7.151635, 3.587043], [3.582587, 8.939624, 5.370975], [5.366341, 7.1527, 5.370975], [5.366341, 8.939624, 3.587221], [3.582409, 7.151635, 7.154907], [3.588316, 8.937544, 8.940816], [5.366341, 7.151457, 8.942896], [5.366341, 8.939624, 7.154729], [7.127827, 0.002503, 0.005775], [7.144366, 1.797862, 1.801134], [8.89948, 0.002503, 1.837836], [8.89948, 1.834564, 0.005775], [7.144239, 0.002503, 3.593077], [7.150095, 1.795783, 5.370975], [8.934654, 0.002503, 5.370975], [8.936182, 1.797862, 3.59295], [7.144239, 0.002503, 7.148873], [7.144366, 1.797862, 8.940816], [8.89948, 0.002503, 8.904114], [8.936182, 1.797862, 7.149], [7.144239, 3.589805, 0.005775], [7.150095, 5.367703, 1.799055], [8.936182, 3.589678, 1.801134], [8.934654, 5.367703, 0.005775], [7.150273, 3.583771, 3.587043], [7.151338, 5.367703, 5.370975], [8.938262, 3.583949, 5.370975], [8.938262, 5.367703, 3.587221], [7.150273, 3.583771, 7.154907], [7.150095, 5.367703, 8.942896], [8.936182, 3.589678, 8.940816], [8.938262, 5.367703, 7.154729], [7.144239, 7.145601, 0.005775], [7.144366, 8.937544, 1.801134], [8.936182, 7.145728, 1.801134], [8.89948, 8.900842, 0.005775], [7.150273, 7.151635, 3.587043], [7.150095, 8.939624, 5.370975], [8.938262, 7.151457, 5.370975], [8.936182, 8.937544, 3.59295], [7.150273, 7.151635, 7.154907], [7.144366, 8.937544, 8.940816], [8.936182, 7.145728, 8.940816], [8.936182, 8.937544, 7.149]]}}, {"cell": "close-packed stack, pure, with no fault", "dft_version": "0.2.0", "k_mesh": [17, 17, 6], "energy_eV": -159149.63501118048, "stress_GPa": [[0.0188, -0.0, 0.0], [-0.0, 0.0188, -0.0], [0.0, -0.0, -0.026]], "total_site_moment_bohr_magnetons": 0.0, "start_made_by": "the ideal lattice", "start_angstrom": {"symbols": ["Cu", "Cu", "Cu", "Cu", "Cu", "Cu", "Cu", "Cu", "Cu", "Cu", "Cu", "Cu", "Cu", "Cu", "Cu", "Cu", "Cu", "Cu", "Cu", "Cu", "Cu", "Cu", "Cu", "Cu"], "cell": [[5.058642, -0.0, 0.0], [2.529321, 4.380912, 0.0], [0.0, -0.0, 12.391091]], "positions": [[0.0, 0.0, 0.0], [1.26466, 2.190456, 0.0], [2.529321, -0.0, 0.0], [3.793981, 2.190456, 0.0], [1.26466, 0.730152, 2.065182], [2.529321, 2.920608, 2.065182], [3.793981, 0.730152, 2.065182], [5.058642, 2.920608, 2.065182], [2.529321, 1.460304, 4.130364], [3.793981, 3.65076, 4.130364], [5.058642, 1.460304, 4.130364], [6.323302, 3.65076, 4.130364], [3.793981, 2.190456, 6.195546], [2.529321, -0.0, 6.195546], [1.26466, 2.190456, 6.195546], [0.0, -0.0, 6.195546], [5.058642, 2.920608, 8.260728], [3.793981, 0.730152, 8.260728], [2.529321, 2.920608, 8.260728], [1.26466, 0.730152, 8.260728], [6.323302, 3.65076, 10.32591], [5.058642, 1.460304, 10.32591], [3.793981, 3.65076, 10.32591], [2.529321, 1.460304, 10.32591]]}, "relaxed_by_dft_angstrom": {"symbols": ["Cu", "Cu", "Cu", "Cu", "Cu", "Cu", "Cu", "Cu", "Cu", "Cu", "Cu", "Cu", "Cu", "Cu", "Cu", "Cu", "Cu", "Cu", "Cu", "Cu", "Cu", "Cu", "Cu", "Cu"], "cell": [[5.058642, 0.0, 0.0], [2.529321, 4.380912, 0.0], [0.0, 0.0, 12.391091]], "positions": [[-0.0, -0.0, 0.0], [1.26466, 2.190456, 0.0], [2.529321, -0.0, 0.0], [3.793981, 2.190456, 0.0], [1.26466, 0.730152, 2.065182], [2.529321, 2.920608, 2.065182], [3.793981, 0.730152, 2.065182], [5.058642, 2.920608, 2.065182], [2.529321, 1.460304, 4.130364], [3.793981, 3.65076, 4.130364], [5.058642, 1.460304, 4.130364], [6.323302, 3.65076, 4.130364], [3.793981, 2.190456, 6.195546], [2.529321, -0.0, 6.195546], [1.26466, 2.190456, 6.195546], [-0.0, -0.0, 6.195546], [5.058642, 2.920608, 8.260728], [3.793981, 0.730152, 8.260728], [2.529321, 2.920608, 8.260728], [1.26466, 0.730152, 8.260728], [6.323302, 3.65076, 10.32591], [5.058642, 1.460304, 10.32591], [3.793981, 3.65076, 10.32591], [2.529321, 1.460304, 10.32591]]}}, {"cell": "close-packed stack, pure, with a fault", "dft_version": "0.2.0", "k_mesh": [17, 17, 6], "energy_eV": -159149.56436518327, "stress_GPa": [[0.0863, -0.001, 0.0045], [-0.001, 0.0851, -0.0026], [0.0045, -0.0026, -0.3107]], "total_site_moment_bohr_magnetons": 0.0, "start_made_by": "the ideal lattice", "start_angstrom": {"symbols": ["Cu", "Cu", "Cu", "Cu", "Cu", "Cu", "Cu", "Cu", "Cu", "Cu", "Cu", "Cu", "Cu", "Cu", "Cu", "Cu", "Cu", "Cu", "Cu", "Cu", "Cu", "Cu", "Cu", "Cu"], "cell": [[5.058642, -0.0, 0.0], [2.529321, 4.380912, 0.0], [-1.26466, 0.730152, 12.391091]], "positions": [[0.0, 0.0, 0.0], [1.26466, 2.190456, 0.0], [2.529321, -0.0, 0.0], [3.793981, 2.190456, 0.0], [1.26466, 0.730152, 2.065182], [2.529321, 2.920608, 2.065182], [3.793981, 0.730152, 2.065182], [5.058642, 2.920608, 2.065182], [2.529321, 1.460304, 4.130364], [3.793981, 3.65076, 4.130364], [5.058642, 1.460304, 4.130364], [6.323302, 3.65076, 4.130364], [3.793981, 2.190456, 6.195546], [5.058642, 4.380912, 6.195546], [1.26466, 2.190456, 6.195546], [2.529321, 4.380912, 6.195546], [5.058642, 2.920608, 8.260728], [3.793981, 0.730152, 8.260728], [2.529321, 2.920608, 8.260728], [1.26466, 0.730152, 8.260728], [1.26466, 3.65076, 10.32591], [0.0, 1.460304, 10.32591], [3.793981, 3.65076, 10.32591], [2.529321, 1.460304, 10.32591]]}, "relaxed_by_dft_angstrom": {"symbols": ["Cu", "Cu", "Cu", "Cu", "Cu", "Cu", "Cu", "Cu", "Cu", "Cu", "Cu", "Cu", "Cu", "Cu", "Cu", "Cu", "Cu", "Cu", "Cu", "Cu", "Cu", "Cu", "Cu", "Cu"], "cell": [[5.058642, 0.0, 0.0], [2.529321, 4.380912, 0.0], [-1.26466, 0.730152, 12.391091]], "positions": [[2.9e-05, -1.7e-05, 0.003569], [1.264689, 2.190439, 0.003569], [2.52935, -1.7e-05, 0.003569], [3.79401, 2.190439, 0.003569], [1.264682, 0.730139, 2.069665], [2.529342, 2.920595, 2.069665], [3.794003, 0.730139, 2.069665], [5.058663, 2.920595, 2.069665], [2.52933, 1.460299, 4.131481], [3.793991, 3.650755, 4.131481], [5.058651, 1.460299, 4.131481], [6.323312, 3.650755, 4.131481], [3.793972, 2.190461, 6.194429], [5.058632, 4.380917, 6.194429], [1.264651, 2.190461, 6.194429], [2.529311, 4.380917, 6.194429], [5.05862, 2.920621, 8.256245], [3.79396, 0.730165, 8.256245], [2.529299, 2.920621, 8.256245], [1.264639, 0.730165, 8.256245], [1.264631, 3.650777, 10.322341], [-2.9e-05, 1.460321, 10.322341], [3.793952, 3.650777, 10.322341], [2.529292, 1.460321, 10.322341]]}}, {"cell": "close-packed stack, one Se, with no fault", "k_mesh": [17, 17, 6], "energy_eV": -157995.62755521026, "stress_GPa": [[0.1212, 0.0, -0.0], [0.0, 0.1212, -0.0], [-0.0, -0.0, -0.0103]], "total_site_moment_bohr_magnetons": 0.0, "start_made_by": "the ideal lattice", "start_angstrom": {"symbols": ["Se", "Cu", "Cu", "Cu", "Cu", "Cu", "Cu", "Cu", "Cu", "Cu", "Cu", "Cu", "Cu", "Cu", "Cu", "Cu", "Cu", "Cu", "Cu", "Cu", "Cu", "Cu", "Cu", "Cu"], "cell": [[5.105311, -0.0, -0.0], [2.552655, 4.421329, -0.0], [0.0, -0.0, 12.505407]], "positions": [[0.0, 0.0, 0.0], [1.276328, 2.210664, -0.0], [2.552655, -0.0, -0.0], [3.828983, 2.210664, -0.0], [1.276328, 0.736888, 2.084234], [2.552655, 2.947553, 2.084234], [3.828983, 0.736888, 2.084234], [5.105311, 2.947553, 2.084234], [2.552655, 1.473776, 4.168469], [3.828983, 3.684441, 4.168469], [5.105311, 1.473776, 4.168469], [6.381639, 3.684441, 4.168469], [3.828983, 2.210664, 6.252703], [2.552655, -0.0, 6.252703], [1.276328, 2.210664, 6.252703], [0.0, -0.0, 6.252703], [5.105311, 2.947553, 8.336938], [3.828983, 0.736888, 8.336938], [2.552655, 2.947553, 8.336938], [1.276328, 0.736888, 8.336938], [6.381639, 3.684441, 10.421172], [5.105311, 1.473776, 10.421172], [3.828983, 3.684441, 10.421172], [2.552655, 1.473776, 10.421172]]}, "relaxed_by_dft_angstrom": {"symbols": ["Se", "Cu", "Cu", "Cu", "Cu", "Cu", "Cu", "Cu", "Cu", "Cu", "Cu", "Cu", "Cu", "Cu", "Cu", "Cu", "Cu", "Cu", "Cu", "Cu", "Cu", "Cu", "Cu", "Cu"], "cell": [[5.105311, 0.0, 0.0], [2.552655, 4.421329, 0.0], [0.0, 0.0, 12.505407]], "positions": [[0.0, -0.0, -0.0], [1.276328, 2.210664, -0.0], [2.552656, -0.0, -0.0], [3.828983, 2.210664, -0.0], [1.298841, 0.749886, 2.163194], [2.552655, 2.921556, 2.163194], [3.80647, 0.749886, 2.163194], [5.105311, 2.947553, 2.140956], [2.552655, 1.473776, 4.209529], [3.828572, 3.684678, 4.199528], [5.105311, 1.473301, 4.199528], [6.38205, 3.684678, 4.199528], [3.828983, 2.210664, 6.252703], [2.552656, -0.0, 6.252703], [1.276328, 2.210664, 6.252703], [0.0, -0.0, 6.252703], [5.105311, 2.947553, 8.295877], [3.829394, 0.736651, 8.305879], [2.552655, 2.948027, 8.305879], [1.275917, 0.736651, 8.305879], [6.359125, 3.671443, 10.342213], [5.105311, 1.499773, 10.342213], [3.851496, 3.671443, 10.342213], [2.552655, 1.473776, 10.364451]]}}, {"cell": "close-packed stack, one Se in layer 1 from a fault", "k_mesh": [17, 17, 6], "energy_eV": -157995.66376147576, "stress_GPa": [[0.2204, -0.006, -0.0566], [-0.006, 0.2135, 0.0327], [-0.0566, 0.0327, 0.1084]], "total_site_moment_bohr_magnetons": 0.0, "start_made_by": "the ideal lattice", "start_angstrom": {"symbols": ["Se", "Cu", "Cu", "Cu", "Cu", "Cu", "Cu", "Cu", "Cu", "Cu", "Cu", "Cu", "Cu", "Cu", "Cu", "Cu", "Cu", "Cu", "Cu", "Cu", "Cu", "Cu", "Cu", "Cu"], "cell": [[5.105311, -0.0, -0.0], [2.552655, 4.421329, -0.0], [-1.276328, 0.736888, 12.505407]], "positions": [[0.0, 0.0, 0.0], [1.276328, 2.210664, -0.0], [2.552655, -0.0, -0.0], [3.828983, 2.210664, -0.0], [1.276328, 0.736888, 2.084234], [2.552655, 2.947553, 2.084234], [3.828983, 0.736888, 2.084234], [5.105311, 2.947553, 2.084234], [2.552655, 1.473776, 4.168469], [3.828983, 3.684441, 4.168469], [5.105311, 1.473776, 4.168469], [6.381639, 3.684441, 4.168469], [3.828983, 2.210664, 6.252703], [5.105311, 4.421329, 6.252703], [1.276328, 2.210664, 6.252703], [2.552655, 4.421329, 6.252703], [5.105311, 2.947553, 8.336938], [3.828983, 0.736888, 8.336938], [2.552655, 2.947553, 8.336938], [1.276328, 0.736888, 8.336938], [1.276328, 3.684441, 10.421172], [-0.0, 1.473776, 10.421172], [3.828983, 3.684441, 10.421172], [2.552655, 1.473776, 10.421172]]}, "relaxed_by_dft_angstrom": {"symbols": ["Se", "Cu", "Cu", "Cu", "Cu", "Cu", "Cu", "Cu", "Cu", "Cu", "Cu", "Cu", "Cu", "Cu", "Cu", "Cu", "Cu", "Cu", "Cu", "Cu", "Cu", "Cu", "Cu", "Cu"], "cell": [[5.105311, 0.0, 0.0], [2.552655, 4.421329, 0.0], [-1.276328, 0.736888, 12.505407]], "positions": [[0.000127, -7.3e-05, -0.008114], [1.274234, 2.211873, 0.003192], [2.551964, -0.000619, 0.002867], [3.829173, 2.211573, 0.002867], [1.297826, 0.750074, 2.163795], [2.551985, 2.922342, 2.163795], [3.80746, 0.749315, 2.164806], [5.105105, 2.947672, 2.127658], [2.551975, 1.474169, 4.210336], [3.829584, 3.684094, 4.193607], [5.105461, 1.474788, 4.197106], [6.380837, 3.683805, 4.197106], [3.82962, 2.211323, 6.251582], [5.105058, 4.420448, 6.251582], [1.275884, 2.21092, 6.25462], [2.553611, 4.420777, 6.253641], [5.100201, 2.950503, 8.304317], [3.829096, 0.736823, 8.307182], [2.558162, 2.949626, 8.304557], [1.277285, 0.731082, 8.304557], [1.27701, 3.660214, 10.341665], [0.021322, 1.485299, 10.341665], [3.829112, 3.684366, 10.376589], [2.532256, 1.485554, 10.343085]]}}, {"cell": "close-packed stack, one Se in layer 2 from a fault", "k_mesh": [17, 17, 6], "energy_eV": -157995.59241284683, "stress_GPa": [[0.2298, -0.0011, -0.0454], [-0.0011, 0.2286, 0.0262], [-0.0454, 0.0262, -0.1229]], "total_site_moment_bohr_magnetons": 0.0, "start_made_by": "the ideal lattice", "start_angstrom": {"symbols": ["Cu", "Cu", "Cu", "Cu", "Se", "Cu", "Cu", "Cu", "Cu", "Cu", "Cu", "Cu", "Cu", "Cu", "Cu", "Cu", "Cu", "Cu", "Cu", "Cu", "Cu", "Cu", "Cu", "Cu"], "cell": [[5.105311, -0.0, -0.0], [2.552655, 4.421329, -0.0], [-1.276328, 0.736888, 12.505407]], "positions": [[0.0, 0.0, 0.0], [1.276328, 2.210664, -0.0], [2.552655, -0.0, -0.0], [3.828983, 2.210664, -0.0], [1.276328, 0.736888, 2.084234], [2.552655, 2.947553, 2.084234], [3.828983, 0.736888, 2.084234], [5.105311, 2.947553, 2.084234], [2.552655, 1.473776, 4.168469], [3.828983, 3.684441, 4.168469], [5.105311, 1.473776, 4.168469], [6.381639, 3.684441, 4.168469], [3.828983, 2.210664, 6.252703], [5.105311, 4.421329, 6.252703], [1.276328, 2.210664, 6.252703], [2.552655, 4.421329, 6.252703], [5.105311, 2.947553, 8.336938], [3.828983, 0.736888, 8.336938], [2.552655, 2.947553, 8.336938], [1.276328, 0.736888, 8.336938], [1.276328, 3.684441, 10.421172], [-0.0, 1.473776, 10.421172], [3.828983, 3.684441, 10.421172], [2.552655, 1.473776, 10.421172]]}, "relaxed_by_dft_angstrom": {"symbols": ["Cu", "Cu", "Cu", "Cu", "Se", "Cu", "Cu", "Cu", "Cu", "Cu", "Cu", "Cu", "Cu", "Cu", "Cu", "Cu", "Cu", "Cu", "Cu", "Cu", "Cu", "Cu", "Cu", "Cu"], "cell": [[5.105311, 0.0, 0.0], [2.552655, 4.421329, 0.0], [-1.276328, 0.736888, 12.505407]], "positions": [[-0.022132, -0.012628, -0.071915], [1.276198, 2.236145, -0.071915], [2.575108, -0.012963, -0.073587], [3.82954, 2.210343, -0.056174], [1.275965, 0.737098, 2.075748], [2.552985, 2.947362, 2.088331], [3.828644, 0.737176, 2.088447], [5.104892, 2.947703, 2.088447], [2.575416, 1.486673, 4.245206], [3.829194, 3.658281, 4.245206], [5.083011, 1.486651, 4.24502], [6.381801, 3.684347, 4.224797], [3.828804, 2.210768, 6.295065], [5.104339, 4.42189, 6.278388], [1.27603, 2.209402, 6.280675], [2.5536, 4.422218, 6.280675], [5.106619, 2.948662, 8.334044], [3.828677, 0.7352, 8.334044], [2.551164, 2.948414, 8.330782], [1.27655, 0.73676, 8.338293], [1.279741, 3.68247, 10.387846], [-0.000935, 1.474316, 10.395696], [3.82557, 3.681416, 10.385471], [2.553569, 1.478244, 10.385471]]}}, {"cell": "close-packed stack, one Se in layer 3 from a fault", "k_mesh": [17, 17, 6], "energy_eV": -157995.54392974643, "stress_GPa": [[0.1885, -0.0061, -0.0428], [-0.0061, 0.1814, 0.0247], [-0.0428, 0.0247, -0.2493]], "total_site_moment_bohr_magnetons": 0.0, "start_made_by": "the ideal lattice", "start_angstrom": {"symbols": ["Cu", "Cu", "Cu", "Cu", "Cu", "Cu", "Cu", "Cu", "Se", "Cu", "Cu", "Cu", "Cu", "Cu", "Cu", "Cu", "Cu", "Cu", "Cu", "Cu", "Cu", "Cu", "Cu", "Cu"], "cell": [[5.105311, -0.0, -0.0], [2.552655, 4.421329, -0.0], [-1.276328, 0.736888, 12.505407]], "positions": [[0.0, 0.0, 0.0], [1.276328, 2.210664, -0.0], [2.552655, -0.0, -0.0], [3.828983, 2.210664, -0.0], [1.276328, 0.736888, 2.084234], [2.552655, 2.947553, 2.084234], [3.828983, 0.736888, 2.084234], [5.105311, 2.947553, 2.084234], [2.552655, 1.473776, 4.168469], [3.828983, 3.684441, 4.168469], [5.105311, 1.473776, 4.168469], [6.381639, 3.684441, 4.168469], [3.828983, 2.210664, 6.252703], [5.105311, 4.421329, 6.252703], [1.276328, 2.210664, 6.252703], [2.552655, 4.421329, 6.252703], [5.105311, 2.947553, 8.336938], [3.828983, 0.736888, 8.336938], [2.552655, 2.947553, 8.336938], [1.276328, 0.736888, 8.336938], [1.276328, 3.684441, 10.421172], [-0.0, 1.473776, 10.421172], [3.828983, 3.684441, 10.421172], [2.552655, 1.473776, 10.421172]]}, "relaxed_by_dft_angstrom": {"symbols": ["Cu", "Cu", "Cu", "Cu", "Cu", "Cu", "Cu", "Cu", "Se", "Cu", "Cu", "Cu", "Cu", "Cu", "Cu", "Cu", "Cu", "Cu", "Cu", "Cu", "Cu", "Cu", "Cu", "Cu"], "cell": [[5.105311, 0.0, 0.0], [2.552655, 4.421329, 0.0], [-1.276328, 0.736888, 12.505407]], "positions": [[0.001493, -0.000862, -0.041832], [1.278016, 2.20969, -0.025242], [2.552132, 0.000892, -0.025164], [3.827949, 2.210672, -0.025164], [1.253316, 0.723617, 2.011229], [2.552642, 2.974117, 2.011229], [3.852541, 0.723287, 2.01076], [5.105596, 2.947388, 2.034024], [2.552945, 1.473609, 4.168528], [3.828875, 3.684503, 4.170151], [5.105771, 1.473826, 4.170569], [6.381826, 3.684017, 4.170569], [3.851341, 2.22454, 6.329254], [5.104472, 4.395029, 6.329254], [1.252851, 2.224219, 6.331794], [2.552312, 4.421527, 6.307968], [5.103684, 2.948492, 8.375138], [3.82752, 0.737733, 8.356747], [2.553394, 2.946937, 8.363519], [1.277231, 0.736556, 8.363519], [1.277486, 3.6862, 10.411734], [-0.000944, 1.471893, 10.411734], [3.828022, 3.684996, 10.424092], [2.553881, 1.473068, 10.41965]]}}], "run_times": ["r²SCAN equation of state in the DFT code (1 atoms): 16 s on 16 vCPUs (Intel Xeon).", "vibrations with the learned potential PET-OMat (108 atoms): 66 s on 16 vCPUs (Intel Xeon).", "search for sites, and vibrations, with the learned potential PET-OMat (108 atoms): 110 s on 16 vCPUs (AMD EPYC).", "r²SCAN relaxation, 4 runs (24 to 108 atoms): 39 to 248 s each on 16 vCPUs (AMD EPYC, Intel Xeon).", "r²SCAN relaxation, 4 runs (24 atoms): 69 to 590 s each on 60 vCPUs (AMD EPYC).", "search for states of lower symmetry with the learned potential PET-OMat (24 atoms): 19 s on 16 vCPUs (AMD EPYC)."]}